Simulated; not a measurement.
{"formula": "PrAlO3", "space_group": "R-3c", "property": "electronic permittivity and Born charges", "method": {"name": "HSE06 perturbation theory, with the ions held, on the structure from r²SCAN", "program": "our DFT code", "known_error": "In our tests of HSE06 on 19 crystals without moments, the electronic permittivity was typically 2% from the measured one, and at worst 35% too low, but no tested crystal had 4f in the core."}, "notes": ["The indices and the reflectance, at normal incidence, hold well below the gap and above the vibrations, and the polarisability is by Clausius and Mossotti's relation. A single permittivity is a mean over directions, and the single index and the reflectance follow from the mean electronic permittivity. The principal indices are listed lowest first, and the birefringence is their spread.", "Tensors have x along a and y in the plane of a and b, and a Born tensor is that of the atom at its site's listed position, with a row for each direction of the field.", "The structure's stability wasn't tested in HSE06.", "The remaining notes are on the crystal's structure and ground state.", "Pr is calculated as trivalent, with its 4f electrons held in the core, so their moment and levels are left out. Its PAW file is pslibrary's, regenerated with an added f projector that was set by agreement with VASP.", "Pr's filled 4f level can really lie above the anions' bands, and narrow the gap greatly.", "The gap in r²SCAN is usually too narrow, unless a real 4f level lies inside it."], "structure": {"cell": {"a": 5.353, "c": 12.995}, "sites": [["Pr", "6a", 0, 0, 0.25], ["Al", "6b", 0, 0, 0], ["O", "18e", 0.4585, 0, 0.25]], "relaxed_in": "r²SCAN", "starting_structure": "a calculated one from the Materials Project"}, "values": {"electronic_permittivity": 4.12, "refractive_index": 2.03, "principal_refractive_indices": [2.017, 2.036, 2.036], "birefringence": 0.019, "reflectance_below_the_gap": 0.116, "electronic_polarisability_Å3_per_formula_unit": 6.54, "electronic_permittivity_tensor": [[4.15, 0, 0], [0, 4.15, 0], [0, 0, 4.07]], "born_charges_e": [{"site": "Pr", "mean": 4.24, "tensor": [[4.29, 0, 0], [0, 4.29, 0], [0, 0, 4.14]]}, {"site": "Al", "mean": 2.97, "tensor": [[2.99, 0.18, 0], [-0.18, 2.99, 0], [0, 0, 2.91]]}, {"site": "O", "mean": -2.4, "tensor": [[-2.43, 0, 0], [0, -2.43, -0.05], [0, -0.05, -2.35]]}]}, "ground_state": {"method": "r²SCAN", "program": "our DFT code", "energy_above_hull_meV_per_atom": 0, "magnetic_order_without_4f_moments": "none"}, "run_times": {"this_property": ["Our DFT code, HSE06 single point (10 atoms, 3×3×3 k-mesh): 10 s on 16 vCPUs (AMD EPYC).", "Our DFT code, HSE06 DFPT permittivity and Born charges with their ground state (10 atoms, 3×3×3 k-mesh, 4×4×4 k-mesh for the field's response in a reduced basis, 8×8×8 k-mesh for the sum of the electric susceptibility, 3×3×3 k-mesh for the exact exchange in that response): 3.5 min on 16 vCPUs (AMD EPYC).", "Together these used 59 vCPU-minutes."]}}